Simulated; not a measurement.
{"material": "amorphous Y₅₀Si₂₉Zr₂₁ oxide", "nominal_atomic_percent": {"O": 63.64, "Si": 10.55, "Y": 18.18, "Zr": 7.64}, "how_its_cells_were_made": "The learned potential PET-MAD-S 1.6 cooled 6 melts of about 99 atoms (starting temperature 3900 to 4300 K) at 85 to 96 K/ps, with its pressure corrected to DFT's, to 45% of their starting temperature, and then to 300 K in a few ps. VASP, in r²SCAN+rVV10 without spin, then relaxed each glass's atoms and volume at 0 K. Springs kept the hot anions from pairing. So fast a quench leaves more disorder than a real glass has, and the composition may really crystallise or unmix.", "cell": "Number 6 of 6. One cell's values scatter about the glass's.", "atoms_in_the_cell": {"O": 63, "Si": 11, "Y": 18, "Zr": 7}, "structure": {"method": "A learned potential's quench, last relaxed in r²SCAN+rVV10 by our DFT code.", "cubic_cell_side_angstrom": 10.895, "positions_angstrom": {"O": [[8.33, 10.35, 6.17], [1.36, 2.37, 5.32], [4.25, 3.14, 5.08], [9.98, 2.94, 4.13], [3.64, 5.04, 7.48], [3.18, 7.7, 8.94], [8.16, 8.54, 8.79], [9.81, 1.66, 1.19], [5.48, 0.21, 7.34], [1.79, 10.52, 0.35], [7.28, 7.72, 5.48], [6.54, 4.87, 6.62], [7.17, 2.52, 5.42], [1.36, 6.21, 1.78], [0.54, 0.73, 3.39], [5.22, 8.93, 4.61], [3.56, 0.98, 1.53], [7.35, 0.54, 9.79], [9.88, 5.2, 6.67], [6.78, 5.75, 9.09], [4.36, 8.44, 1.98], [9.94, 9.43, 4.15], [5.09, 6.35, 4.73], [5.96, 0.33, 4.73], [1.65, 5.48, 9.96], [7.67, 4.8, 3.76], [2.19, 8.15, 5.69], [1.64, 8.4, 3.05], [5.3, 8.46, 7.35], [8.08, 6.92, 0.43], [6.13, 2.49, 3.16], [6.17, 0.28, 1.15], [1.37, 3.64, 7.79], [2.93, 10.69, 6.52], [9.55, 6.3, 9.32], [7.71, 3.01, 0.12], [10.52, 6.68, 3.62], [8.19, 0.92, 3.37], [2.3, 5.54, 4.98], [0.82, 8.16, 10.02], [1.07, 6.57, 7.84], [3.85, 0.95, 9.87], [4.35, 3.45, 0.6], [5.7, 9.33, 10.25], [4.59, 4.66, 2.88], [1.7, 10.36, 8.74], [10.19, 3.84, 10.09], [3.3, 2.25, 7.39], [9.46, 4.81, 1.45], [10.27, 10.26, 10.19], [10.27, 8.18, 1.53], [1.86, 2.37, 10.71], [6.68, 7.51, 2.86], [6.52, 5.1, 1.04], [3.46, 0.63, 4.09], [10.1, 2.0, 7.82], [5.49, 3.4, 8.83], [1.43, 3.17, 2.79], [4.15, 6.09, 0.82], [8.1, 3.74, 8.4], [0.12, 10.58, 6.17], [9.83, 8.18, 6.47], [8.08, 9.49, 0.68]], "Si": [[6.11, 7.59, 4.37], [2.7, 1.01, 0.16], [6.94, 1.48, 4.19], [9.73, 9.65, 5.75], [0.93, 9.85, 10.03], [6.6, 4.39, 8.19], [0.55, 2.27, 3.88], [0.49, 7.43, 2.44], [1.78, 6.99, 9.25], [4.97, 4.78, 1.28], [6.88, 10.3, 10.85]], "Y": [[5.82, 1.99, 10.58], [1.18, 1.17, 7.39], [3.76, 7.07, 6.66], [8.6, 6.49, 2.61], [3.26, 3.63, 9.18], [4.05, 9.87, 8.62], [9.77, 10.59, 2.26], [4.82, 10.35, 2.72], [3.58, 2.59, 2.93], [0.68, 4.2, 0.92], [0.48, 6.83, 5.64], [1.72, 10.06, 4.67], [5.85, 7.49, 0.61], [9.28, 1.7, 9.91], [9.1, 3.11, 6.28], [3.28, 6.78, 2.89], [8.46, 2.98, 2.29], [8.21, 6.9, 7.41]], "Zr": [[8.28, 4.96, 10.51], [6.44, 9.71, 6.25], [6.01, 4.33, 4.63], [2.62, 3.97, 6.13], [9.3, 8.23, 10.29], [4.24, 1.13, 6.0], [10.83, 4.86, 8.46]]}}, "density": {"method": "The volume that VASP's r²SCAN+rVV10 gave after the learned potential's quench.", "known_error": "It was 4% from the measured density (root mean square) in 45 oxide glasses and dense films.", "g_per_cm3": 4.57}, "thermal_conductivity": {"method": "Calculated by the harmonic theory of Allen and Feldman, in r²SCAN+rVV10 without spin, by our plane-wave PAW DFT code. That relaxed the cell's atoms again at its volume, to 0.003 eV/Å, and found its force constants by perturbation theory, at 500 eV and Γ. They were interpolated to 4×4×4 wavevectors, with the long-ranged forces of the Born charges. A mode's diffusivity sums its couplings to the others by the heat flux, and we gave that sum's delta function a Gaussian's standard deviation of 1.2 meV, which is four spacings of the lower half of the modes. The modes have Bose–Einstein statistics, and the structure is frozen at every temperature. Anharmonicity, the long free paths of sound waves, any electrons' heat and a film's interfaces are left out.", "known_error": "It usually reads low, and it failed its check on films. For about 55 bulk oxide glasses at room temperature, it gave a median 0.8 of the measured value, and 0.65 to 1.1 for eight in ten. About a quarter of those were measured as diffusivities, which we multiplied by our own heat capacities. For 19 oxide and nitride films the median was 0.8 too, but that range was 0.5 to 1.6, and it predicted the changes between one laboratory's films no better than assuming none. In–Zn and In–Ga–Zn oxides read 0.45 to 0.75, and no oxide of Hf or Zr could be checked. Other temperatures are nearly unchecked, and the cold values can be much lower still, as Si₃N₄'s was at 100 K.", "at_300_k_w_per_m_k": 0.789, "along_x_y_and_z_at_300_k_w_per_m_k": [0.761, 0.848, 0.757], "by_temperature_w_per_m_k": {"100 K": 0.419, "150 K": 0.566, "200 K": 0.668, "250 K": 0.738, "300 K": 0.789, "400 K": 0.853, "500 K": 0.889, "600 K": 0.912}}, "dielectric_response": {"method": "Perturbation theory in r²SCAN+rVV10 by our DFT code, on a shifted 2×2×2 mesh, with the ions' part from the harmonic modes at Γ. One soft mode can dominate that part in a cell.", "known_error": "These weren't themselves checked against measurements. In 356 oxide cells both constants were a median 2% above those of a method in VASP, whose static constant erred by about 25% against measured oxides. That one was 1.6 to 1.8 times too high for five of nine films with much La or Zr, and only 0.4 to 0.6 of the four highest measured constants, those of Nb₂O₅, SrTa₂O₆, LaLuO₃ and a bismuth borate.", "electronic_dielectric_constant": 3.55, "static_dielectric_constant": 18.5, "mean_born_charges_e": {"O": -2.15, "Si": 3.21, "Y": 3.78, "Zr": 4.61}}, "run_times": ["r²SCAN+rVV10 relaxation, perturbation theory with a field and Allen–Feldman sums in our DFT code (99 atoms): 506 s on 16 vCPUs (AMD EPYC)."]}